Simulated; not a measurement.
{"formula": "Ni2FeO4", "space_group": "Fd-3m", "property": "magnetic ground state among collinear orders", "method": {"name": "r²SCAN+U (U = 2.4 eV on Ni and 2.5 eV on Fe)", "program": "dft", "known_error": "On oxides and halides with a U in our tests, it told rightly whether a magnet has a net moment or is an antiferromagnet in 158 of 184, missed measured ordered moments by 0.3 μB on average, and gave an order to 10 of 11 that really have none."}, "notes": ["The moments are spins alone, and a site's is that within a sphere whose radius is about 0.4 of its atom's shortest bond."], "caution": "Some of these results are doubtful; see the notes after them.", "values": {"magnetic_order": "ferrimagnetic", "kind_of_order_is_decided_in_this_method": true, "net_moment_μB_per_formula_unit": 2.0, "magnetisation_T": 0.33, "site_moments_μB": {"Ni": -1.4, "Fe": 3.74, "O": 0.16}, "spin_polarisation_at_fermi_level_percent": -100, "whole_band_gap_of_the_insulating_spin_eV": 3.84, "list_of_orders": [{"order": "the ground state's order (spins opposed in none of the Ni–Ni pairs at 2.93 Å and all of the Fe–Ni pairs at 3.44 Å)", "energy_meV_per_magnetic_atom": -113}, {"order": "spins opposed in half of the Ni–Ni pairs at 2.93 Å and 3/4 of the Fe–Ni pairs at 3.44 Å", "energy_meV_per_magnetic_atom": -74}, {"order": "spins opposed in none of the Ni–Ni pairs at 2.93 Å and half of the Fe–Ni pairs at 3.44 Å", "energy_meV_per_magnetic_atom": -63}, {"order": "parallel spins", "energy_meV_per_magnetic_atom": 0}]}, "structure": {"origin_choice": 2, "cell": {"a": 8.258}, "sites": [["Ni", "16c", 0, 0, 0], ["Fe", "8b", 0.375, 0.375, 0.375], ["O", "32e", 0.242, 0.242, 0.242]], "relaxed_in": "r²SCAN+U (U = 2.4 eV on Ni and 2.5 eV on Fe)", "starting_structure": "a calculated one from the Materials Project"}, "ground_state": {"method": "r²SCAN+U", "program": "dft", "energy_above_hull_meV_per_atom": 14}, "notes_on_the_results": {"notes": ["By their coarse meshes of k-points, the list's energies can be several meV off.", "The polarisation is averaged over about 0.1 eV, and is negative since it favours the minority spin.", "Spins are parallel out to 2.92 Å, and opposed in all of the Fe–Ni pairs at 3.42 Å and in none of the Fe–Fe pairs at 3.58 Å.", "This is the lowest state found from 12 collinear starts. The list's distances and energies, per Ni or Fe atom, are from rougher runs with fewer k-points, on the structure relaxed from parallel spins. With the two compared states relaxed and with the full k-points, this state lies 121 meV per Ni or Fe atom below parallel spins. The list leaves out further states, from −62 up.", "The Fe ions lie on a symmetry axis and, by a rough count from the net moment, may have their d level partly filled, and no run started from a Jahn–Teller distortion that alternates from ion to ion. So r²SCAN+U could have missed a gap that needs such a distortion, or an order of the orbitals or charges.", "The electrons with a U may settle in several states, and this is the lowest that a search found in this cell.", "It is a half-metal, with its gap in the majority spin.", "The crystal comes out as a metal with its U, which suits insulators: a U favours moments, and an order of charges or orbitals that would open a gap can be missed."]}}